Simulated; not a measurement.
{"formula": "Au7Ga3Sn", "space_group": "C2/m", "property": "plasma frequency and Fermi velocity", "method": {"name": "r²SCAN", "program": "The DFT code and BoltzTraP2 26.3.1", "known_error": "In our tests on 28 metals, its plasma frequencies missed the measured ones by 13% in the median and were mostly too high, most of all in the magnets Fe and FeSn, at 1.7 and 2.6 times the measured."}, "notes": ["BoltzTraP2 interpolated the bands from 5614 irreducible k-points. The sums over the Fermi surface are at 300 K, without spin–orbit coupling. The plasma frequency is Drude's, unscreened. All electrons are taken to have one mean free path λ, which isn't calculated. Correlations that make electrons heavier are left out."], "structure": {"cell": {"a": 8.821, "b": 8.11, "c": 6.064, "beta": 101.94}, "sites": [["Au", "2a", 0, 0, 0], ["Au", "4i", 0.2891, 0, 0.7822], ["Au", "8j", 0.2235, 0.3286, 0.7227], ["Ga", "2d", 0, 0.5, 0.5], ["Ga", "4g", 0, 0.3108, 0], ["Sn", "2c", 0, 0, 0.5]], "relaxed_in": "r²SCAN", "starting_structure": "a calculated one from the Alexandria database"}, "values": {"plasma_frequency_eV": 5.52, "rms_fermi_velocity_1e5_m_per_s": 8.81, "resistivity_times_mean_free_path_1e-16_ohm_m2": 15.2, "lowest_plasma_frequency_eV": 4.95, "highest_plasma_frequency_eV": 6.18, "resistivity_times_mean_free_path_along_best_axis_1e-16_ohm_m2": 12.7, "resistivity_times_mean_free_path_along_worst_axis_1e-16_ohm_m2": 17.2}, "ground_state": {"method": "r²SCAN", "program": "dft", "energy_above_hull_meV_per_atom": 109, "magnetic_order": "none"}, "notes_on_the_results": {"notes": ["The plasma frequency is 6.18 eV at 18° from a, 5.35 at 18° from the normal to the ab plane and 4.95 along b, with a root mean square of 5.52. On their own k-mesh, these sums have 0.29 states per eV and atom at the Fermi level.", "The resistivity times λ is 12.7 × 10⁻¹⁶ Ω m² at 5° from a, 16.4 at 5° from the normal to the ab plane and 17.2 along b, with a harmonic mean of 15.2."]}, "run_times": {"this_property": ["r²SCAN single point with band energies, 14 runs (11 atoms, 245 k-points): from 27 s (bands at 102 k-points) to 2.1 min (bands at 1,123 k-points) on 16 vCPUs (Intel Xeon), summing to 13 min.", "BoltzTraP2, band interpolation and Boltzmann transport, 4 runs (11 atoms): from 9 s (5 bands, 770 irreducible k-points) to 20 s (5 bands, 2,062 irreducible k-points) on 4 vCPUs, summing to 51 s.", "BoltzTraP2, band interpolation and Boltzmann transport (11 atoms, 5 bands, 5,614 irreducible k-points): 75 s on 32 vCPUs (AMD EPYC).", "Together these used 4.3 vCPU-hours."]}}